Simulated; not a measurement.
{"formula": "Bi2FeTiO6", "space_group": "P1", "property": "relaxed structure and formation energy", "method": {"name": "r²SCAN+U (U = 2.5 eV on Fe and 1.4 eV on Ti)", "program": "dft", "known_error": "On oxides and halides with a U in our tests, it missed measured formation enthalpies by 0.03 eV per atom and volumes by 1% on average. Its competing phases and elements may have used any of our builds. Put on one zero, their energies agreed within 0.13 meV per atom in nine of ten, but about one magnetic run in fifty ended in another state."}, "notes": ["A learned potential took the relaxation's first steps, and DFT finished it. No distortion of lower symmetry was looked for, except any that an order of spins or orbitals brings, so the crystal may be unstable against one.", "The values with spin–orbit coupling rest on a further run, with no atom moved and the spins started along c. All the others leave it out. In our tests on four compounds of Pb, formation energies lay 0.12 eV per atom below measured enthalpies on average without the coupling, and 0.03 below with it.", "The hull is built from a list of measured and predicted phases of these elements, in the same method. Most of those were relaxed by a learned potential and then loosely by DFT, which in a few left the potential's cell as it was.", "The energies of the metals with a U, and of O₂, F₂ and Cl₂, each have a shift that is fitted to measured formation enthalpies.", "A label such as Bi1 counts that element's sites, in the structure's order.", "The formation energy is relative to rhombohedral Bi, Fe's fitted energy, Ti's fitted energy and O₂'s fitted energy.", "Its gap is called direct or indirect in the zone of the magnetic cell, which is twice as large as the crystal's primitive cell and folds its bands.", "In our tests on oxides, the gap in r²SCAN with a U missed measured ones by 0.5 eV on average, and was about as often too wide as too narrow.", "With spin–orbit coupling a gap in r²SCAN+U is usually too narrow, so it needn't be nearer the real one than the gap without.", "r²SCAN+U can choose the wrong magnetic order, or give one to a crystal that really has none.", "With a U, an order of the d orbitals can distort a crystal far more than it really does."], "caution": "Some of these results are doubtful; see the notes after them.", "values": {"formation_energy_eV_per_atom": -1.972, "energy_above_hull_meV_per_atom": 39, "band_gap_eV": 1.85, "gap_is_direct": false, "least_direct_gap_eV": 1.95, "density_g_per_cm3": 7.93, "volume_Å3_per_atom": 12.94, "magnetic_order": "antiferromagnetic", "kind_of_order_is_decided_in_this_method": true, "net_moment_μB_per_formula_unit": 0.0, "formation_energy_with_spin_orbit_eV_per_atom": -1.878, "band_gap_with_spin_orbit_eV": 1.44, "dimensions_of_bonding": 3, "is_polar": true, "nearest_neighbours_Å": {"Ti–O": 1.87, "Fe–O": 2.0, "Bi–O": 2.2}, "neighbours": {"Bi1 and Bi2": "6 O at 2.20 to 2.62 Å", "Fe": "6 O at 2.00 to 2.34 Å [FeO₆ octahedron, uneven bonds, angles 79 to 106°]", "Ti": "6 O at 1.87 to 2.13 Å [TiO₆ octahedron, uneven bonds, angles 78 to 102°]", "O1 and O3": "1 Fe at 2.00 to 2.13 Å, 1 Ti at 1.91 to 2.07 Å and 2 Bi (1 at 2.22 to 2.33 and 1 at 2.57 to 2.62 Å)", "O2 and O6": "1 Ti at 1.87 to 2.09 Å, 1 Fe at 2.10 to 2.34 Å and 2 Bi at 2.28 to 2.46 Å", "O4": "1 Fe at 2.09 Å, 1 Ti at 2.13 Å and 2 Bi at 2.20 and 2.45 Å", "O5": "1 Ti at 1.90 Å, 2 Bi at 2.26 and 2.61 Å and 1 Fe at 2.31 Å"}, "shortest_distances_of_other_pairs_Å": {"Bi–Ti": 3.06, "Bi–Fe": 3.14, "Bi–Bi": 3.89, "Fe–Ti": 3.89}, "lowest_mixture_of_other_formulas": [{"formula": "Bi4Ti3O12", "space_group": "Aea2", "share_of_atoms": 0.614, "formation_energy_eV_per_atom": -2.321, "structure_is_from": "the Materials Project"}, {"formula": "Fe2O3", "space_group": "R-3c", "share_of_atoms": 0.25, "formation_energy_eV_per_atom": -1.703, "structure_is_from": "the Materials Project"}, {"formula": "Bi12TiO20", "space_group": "I23", "share_of_atoms": 0.103, "formation_energy_eV_per_atom": -1.561, "structure_is_from": "the Materials Project"}, {"formula": "Bi", "share_of_atoms": 0.033}], "energy_above_that_mixture_meV_per_atom": 39}, "structure": {"cell": {"a": 5.575, "b": 5.648, "c": 5.658, "alpha": 92.71, "beta": 118.37, "gamma": 118.22}, "sites": [["Bi", "1a", 0, 0, 0], ["Bi", "1a", 0.0176, 0.5134, 0.508], ["Fe", "1a", 0.4565, 0.2314, 0.674], ["Ti", "1a", 0.4457, 0.7281, 0.164], ["O", "1a", 0.3072, 0.3964, 0.8501], ["O", "1a", 0.3477, 0.4745, 0.3561], ["O", "1a", 0.47, 0.0343, 0.3543], ["O", "1a", 0.4699, 0.9193, 0.8536], ["O", "1a", 0.901, 0.8903, 0.3372], ["O", "1a", 0.9512, 0.5729, 0.8694]], "relaxed_in": "r²SCAN+U (U = 2.5 eV on Fe and 1.4 eV on Ti)", "before_relaxation": {"source": "a calculated one from the Materials Project", "space_group": "R3", "cell": {"a": 5.694, "c": 14.161}, "sites": [["Bi", "3a", 0, 0, 0], ["Bi", "3a", 0, 0, 0.4966], ["Fe", "3a", 0, 0, 0.7209], ["Ti", "3a", 0, 0, 0.2192], ["O", "9b", 0.0016, 0.5749, 0.9474], ["O", "9b", 0.0927, 0.3692, 0.7835]]}}, "notes_on_the_results": {"notes": ["The crystal's relaxation began in space group R3 with 10 atoms in the primitive cell, and didn't keep that symmetry.", "Through its 6 O, Bi1 shares a face with 1 Fe, edges with 3 Ti, and corners with 6 Bi (Bi–O–Bi 107 to 118°) and 3 Fe. Through its 6 O, Bi2 shares a face with 1 Ti, edges with 3 Fe, and corners with 6 Bi (Bi–O–Bi 107 to 118°) and 3 Ti. Through its 6 O, Fe shares a face with 1 Bi, edges with 3 Bi, and corners with 3 Bi and 6 Ti. Through its 6 O, Ti shares a face with 1 Bi, edges with 3 Bi, and corners with 3 Bi and 6 Fe.", "No other structure of this formula was found to lie lower.", "Occupations of the d shells' natural orbitals, out of 1 for each spin, with U = 2.5 eV on Fe and 1.4 eV on Ti: Fe, majority 1.00 × 2, 0.99 × 3 and minority 0.97, 0.13, 0.08, 0.04 × 2; Ti, 0.29, 0.28, 0.18, 0.17, 0.16 in both spins.", "The electrons with a U may settle in several states, and this is the lowest that a search found in this cell. The orbitals with a U have less symmetry than the starting structure, and the atoms were free to follow."]}, "run_times": {"relaxation_and_ground_state": ["The learned potential PET-OMat, first guess at the structure, which DFT may not use (10 atoms): 13 s on 4 vCPUs (Intel Xeon).", "r²SCAN+U single point, 11 runs: from 11 s (10 atoms, 4×4×4 k-mesh, spin-polarised) to 3.6 min (10 atoms, 400 k-points, spin-polarised) on 4 vCPUs, summing to 8.4 min.", "r²SCAN+U single point, 7 runs (20 atoms, 32 k-points, spin-polarised, light settings): 14 to 45 s each on 16 vCPUs, summing to 2.5 min.", "r²SCAN+U single point (20 atoms, 200 k-points, spin-polarised): 6 s on one H100 GPU.", "r²SCAN+U search for the lowest filling of the orbitals, 3 runs (spin-polarised, light settings): from 30 s (10 atoms, 3×3×3 k-mesh) to 3.0 min (10 atoms, 25 k-points) on 4 vCPUs, summing to 4.4 min.", "r²SCAN+U relaxation, 2 runs (10 atoms, 4×4×4 k-mesh, spin-polarised): 98 s (15 steps) and 2.3 min (18 steps) on 4 vCPUs (Intel Xeon 6975P-C).", "r²SCAN+U single point with band energies (20 atoms, 200 k-points, bands at 147 k-points, spin-polarised): 6 s on one H100 GPU.", "r²SCAN+U single point with band energies, 2 runs (20 atoms, spin-polarised): 20 s (24 k-points, bands at 10 k-points) and 4.9 min (200 k-points, bands at 29 k-points) on 4 vCPUs.", "r²SCAN+U+SOC single point with band energies, 2 runs (20 atoms, 24 k-points): 2.3 min (bands at 10 k-points) and 14 min (with a search for the band edges over many further k-points) on 16 vCPUs.", "Together these used 6.5 vCPU-hours and 12 s of an H100."]}}